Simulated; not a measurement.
{"formula": "Li2SrSnO4", "space_group": "I-42m", "property": "effective masses", "method": {"name": "r²SCAN without spin–orbit coupling or phonons, as the bare bands' conductivity masses, averaged over each edge's carriers at 300 K", "program": "The DFT code and BoltzTraP2 26.3.1", "known_error": "We have no test on bands as narrow as its holes', whose masses depend strongly on the functional, and whose real carriers often hop as small polarons, while in our tests the electrons' masses of 12 semiconductors were 8% off HSE06's."}, "notes": ["A carrier's mass is the harmonic mean over directions.", "The distance to the next band is the least at one k-point, among the states within 0.1 eV of the edge.", "The remaining notes are on the crystal's structure and ground state.", "The gap in r²SCAN is typically 20 to 30% too narrow, by our tests."], "values": {"electron_mass_mₑ": 0.47, "electron_masses_by_direction_mₑ": {"in the ab plane": 0.54, "along c": 0.38}, "electron_density_of_states_mass_mₑ": 0.47, "effective_density_of_conduction_states_at_300_K_per_cm3": 8.1e+18, "conduction_bottom_at": "Γ", "distance_to_the_next_conduction_band_eV": 3.04, "hole_mass_mₑ": 3.7, "hole_masses_by_direction_mₑ": {"in the ab plane": 3.2, "along c": 5.3}, "hole_density_of_states_mass_mₑ": 7.3, "effective_density_of_valence_states_at_300_K_per_cm3": 5e+20, "valence_top_at": "Γ", "distance_to_the_next_valence_band_eV": 0.0}, "structure": {"cell": {"a": 5.419, "c": 6.913}, "sites": [["Li", "4d", 0, 0.5, 0.25], ["Sr", "2a", 0, 0, 0], ["Sn", "2b", 0, 0, 0.5], ["O", "8i", 0.2095, 0.2095, 0.336]], "relaxed_in": "r²SCAN", "starting_structure": "a calculated one, made by putting other elements into a structure from the Materials Project or the Crystallography Open Database and relaxing it with the learned potential PET-OMat"}, "ground_state": {"method": "r²SCAN", "program": "dft", "energy_above_hull_meV_per_atom": 48, "magnetic_order": "none"}, "notes_on_the_results": {"notes": ["Two bands meet at the valence top, to within 5 meV."]}, "run_times": {"this_property": ["r²SCAN single point with band energies, 4 runs (8 atoms, 5×5×5 k-mesh): from 12 s (bands at 35 k-points) to 23 s (bands at 274 k-points) on 4 vCPUs (Intel Xeon), summing to 63 s.", "r²SCAN single point with band energies, 2 runs (8 atoms, 5×5×5 k-mesh, bands at 320 k-points): 8 to 13 s each on 16 vCPUs (Intel Xeon).", "BoltzTraP2, band interpolation and Boltzmann transport (8 atoms, 5 bands, 444 irreducible k-points): 20 s on 4 vCPUs (AMD EPYC).", "Together these used 11 vCPU-minutes."]}}